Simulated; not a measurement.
{"series": "Ions by the loss of X from BiX, in the gas", "what_changes": "the ligand X", "about": "These values are gathered from the members' own records, and the series may have further members that aren't given here. A pair of members is compared in the methods that have both. The methods disagree on it if two put it in opposite orders, each by more than any stated margin, and it's otherwise too close to tell if one is within that margin. Signs are counted likewise. A percentage is null where the mean size is within the margin. Agreement between methods doesn't show that they're right.", "quantities": [{"quantity": "the threshold at 0 K of dissociative attachment, with the electron on what is lost, in eV", "methods_and_checks": ["A threshold is the least energy that an electron has to bring for the parts at rest, with no barrier or resonance calculated, and a negative one means that the step gives out energy. Single points in PySCF, in a triple-zeta basis with diffuse functions (quadruple zeta for CCSD(T)), on ωB97X-D3(BJ) structures, with a shared spin–orbit shift and, unless the value is vertical, zero-point energy. A member may never have been made. Each ion has the lowest form that any start reached. Other isomers weren't searched for, and may lie lower. Thresholds of attachment aren't checked against measurements."], "members": [{"member": "e⁻ + BiH → Bi + H⁻ (X = H)", "ωB97M-V": 1.48, "PBE0-D3(BJ)": 1.6, "r²SCAN-D4": 1.54, "B2GP-PLYP-D3(BJ)": 1.61, "CCSD(T)": 1.39}, {"member": "e⁻ + BiMe → Bi + CH3⁻ (X = Me)", "ωB97M-V": 1.77, "PBE0-D3(BJ)": 1.88, "r²SCAN-D4": 1.79, "B2GP-PLYP-D3(BJ)": 1.78, "CCSD(T)": 1.6}, {"member": "e⁻ + Bi(vinyl) → Bi + C2H3⁻ (X = vinyl, vinyl)", "ωB97M-V": 1.49, "PBE0-D3(BJ)": 1.65, "r²SCAN-D4": 1.58, "B2GP-PLYP-D3(BJ)": 1.56, "CCSD(T)": 1.36}, {"member": "e⁻ + BiPh → Bi + Ph⁻ (X = Ph)", "ωB97M-V": 1.2, "PBE0-D3(BJ)": 1.38, "r²SCAN-D4": 1.28, "B2GP-PLYP-D3(BJ)": 1.29, "CCSD(T)": 1.06}, {"member": "e⁻ + Bi(SiH3) → Bi + SiH3⁻ (X = SiH3, silyl)", "ωB97M-V": 0.62, "PBE0-D3(BJ)": 0.73, "r²SCAN-D4": 0.67, "B2GP-PLYP-D3(BJ)": 0.77, "CCSD(T)": 0.47}, {"member": "e⁻ + BiF → Bi + F⁻ (X = F)", "ωB97M-V": 0.62, "PBE0-D3(BJ)": 0.64, "r²SCAN-D4": 0.69, "B2GP-PLYP-D3(BJ)": 0.56, "CCSD(T)": 0.51}, {"member": "e⁻ + BiCl → Bi + Cl⁻ (X = Cl)", "ωB97M-V": -0.46, "PBE0-D3(BJ)": -0.38, "r²SCAN-D4": -0.42, "B2GP-PLYP-D3(BJ)": -0.45, "CCSD(T)": -0.59}, {"member": "e⁻ + BiBr → Bi + Br⁻ (X = Br)", "ωB97M-V": -0.63, "PBE0-D3(BJ)": -0.54, "r²SCAN-D4": -0.58, "B2GP-PLYP-D3(BJ)": -0.58, "CCSD(T)": -0.79}, {"member": "e⁻ + BiI → Bi + I⁻ (X = I)", "ωB97M-V": -0.86, "PBE0-D3(BJ)": -0.74, "r²SCAN-D4": -0.81, "B2GP-PLYP-D3(BJ)": -0.74, "CCSD(T)": -1.01}, {"member": "e⁻ + Bi(NH2) → Bi + NH2⁻ (X = NH2, amido)", "ωB97M-V": 1.4, "PBE0-D3(BJ)": 1.49, "r²SCAN-D4": 1.43, "B2GP-PLYP-D3(BJ)": 1.38, "CCSD(T)": 1.2}, {"member": "e⁻ + Bi(NMe2) → Bi + NMe2⁻ (X = NMe2, dimethylamido)", "note": "The singlet of Bi(NMe2) lies too close to its triplet to be sure of its spin.", "ωB97M-V": 1.09, "PBE0-D3(BJ)": 1.14, "r²SCAN-D4": 1.04, "B2GP-PLYP-D3(BJ)": 1.15, "CCSD(T)": 0.95}, {"member": "e⁻ + Bi(OH) → Bi + OH⁻ (X = OH, hydroxo)", "ωB97M-V": 1.06, "PBE0-D3(BJ)": 1.12, "r²SCAN-D4": 1.12, "B2GP-PLYP-D3(BJ)": 1.01, "CCSD(T)": 0.89}, {"member": "e⁻ + Bi(OMe) → Bi + OCH3⁻ (X = OMe, methoxo)", "ωB97M-V": 0.71, "PBE0-D3(BJ)": 0.72, "r²SCAN-D4": 0.7, "B2GP-PLYP-D3(BJ)": 0.74, "CCSD(T)": 0.6}, {"member": "e⁻ + Bi(OtBu) → Bi + OtBu⁻ (X = OtBu, tert-butoxo)", "ωB97M-V": 0.54, "PBE0-D3(BJ)": 0.58, "r²SCAN-D4": 0.52, "B2GP-PLYP-D3(BJ)": 0.57, "CCSD(T)": 0.38}, {"member": "e⁻ + Bi(SH) → Bi + SH⁻ (X = SH, sulfanyl)", "ωB97M-V": 0.04, "PBE0-D3(BJ)": 0.16, "r²SCAN-D4": 0.1, "B2GP-PLYP-D3(BJ)": 0.09, "CCSD(T)": -0.13}], "agreement": {"margin": 0.05, "all methods": {"on_each_member's_sign": {"agree": 14, "disagree": 1}, "on_each_pair's_order": {"agree": 99, "disagree": 1, "too_close_to_tell": 5}}, "PBE0-D3(BJ) against ωB97M-V": {"on_each_member's_sign": {"agree": 14, "disagree": 0, "too_close_to_tell": 1}, "on_each_pair's_order": {"agree": 101, "disagree": 0, "too_close_to_tell": 4}, "mean_difference": 0.0907, "mean_absolute_difference_as_percent_of_the_mean_size": 9.7, "mean_absolute_difference_in_changes_between_members_as_percent_of_their_mean_size": 6.0}, "r²SCAN-D4 against ωB97M-V": {"on_each_member's_sign": {"agree": 14, "disagree": 0, "too_close_to_tell": 1}, "on_each_pair's_order": {"agree": 100, "disagree": 0, "too_close_to_tell": 5}, "mean_difference": 0.0387, "mean_absolute_difference_as_percent_of_the_mean_size": 5.3, "mean_absolute_difference_in_changes_between_members_as_percent_of_their_mean_size": 4.6}, "B2GP-PLYP-D3(BJ) against ωB97M-V": {"on_each_member's_sign": {"agree": 14, "disagree": 0, "too_close_to_tell": 1}, "on_each_pair's_order": {"agree": 100, "disagree": 0, "too_close_to_tell": 5}, "mean_difference": 0.0447, "mean_absolute_difference_as_percent_of_the_mean_size": 6.7, "mean_absolute_difference_in_changes_between_members_as_percent_of_their_mean_size": 7.7}, "CCSD(T) against ωB97M-V": {"on_each_member's_sign": {"agree": 14, "disagree": 0, "too_close_to_tell": 1}, "on_each_pair's_order": {"agree": 102, "disagree": 0, "too_close_to_tell": 3}, "mean_difference": -0.145, "mean_absolute_difference_as_percent_of_the_mean_size": 15.6, "mean_absolute_difference_in_changes_between_members_as_percent_of_their_mean_size": 3.5}}}, {"quantity": "the threshold at 0 K of dissociative ionisation, in eV", "methods_and_checks": ["A threshold is the least energy that an electron has to bring for the parts at rest, with no barrier or resonance calculated, and a negative one means that the step gives out energy. Single points in PySCF, in a triple-zeta basis with diffuse functions (quadruple zeta for CCSD(T)), on ωB97X-D3(BJ) structures, with a shared spin–orbit shift and, unless the value is vertical, zero-point energy. A member may never have been made. Each ion has the lowest form that any start reached. Other isomers weren't searched for, and may lie lower. The check that follows covers only the members that are marked as within it. On 16 measured thresholds of dissociative ionisation (of halomethanes, three hydrides and three carbonyls), ωB97M-V is off by a mean of 0.25 eV (2.1%), which passes the limit of 3% that was set beforehand, as do its trends."], "members": [{"member": "e⁻ + BiH → Bi⁺ + H + 2 e⁻ (X = H)", "note": "One determinant may give only part of the spin–orbit lowering of the free Bi⁺, so thresholds that produce it may be too high.", "ωB97M-V": 9.46, "PBE0-D3(BJ)": 9.54, "r²SCAN-D4": 9.7, "B2GP-PLYP-D3(BJ)": 9.35, "CCSD(T)": 9.42}, {"member": "e⁻ + BiMe → Bi⁺ + CH3 + 2 e⁻ (X = Me)", "note": "One determinant may give only part of the spin–orbit lowering of the free Bi⁺, so thresholds that produce it may be too high.", "ωB97M-V": 9.04, "PBE0-D3(BJ)": 9.16, "r²SCAN-D4": 9.14, "B2GP-PLYP-D3(BJ)": 8.97, "CCSD(T)": 8.96}, {"member": "e⁻ + Bi(vinyl) → Bi⁺ + C2H3 + 2 e⁻ (X = vinyl, vinyl)", "note": "One determinant may give only part of the spin–orbit lowering of the free Bi⁺, so thresholds that produce it may be too high.", "ωB97M-V": 9.4, "PBE0-D3(BJ)": 9.53, "r²SCAN-D4": 9.52, "B2GP-PLYP-D3(BJ)": 9.39, "CCSD(T)": 9.33}, {"member": "e⁻ + BiPh → Bi⁺ + Ph + 2 e⁻ (X = Ph)", "note": "One determinant may give only part of the spin–orbit lowering of the free Bi⁺, so thresholds that produce it may be too high.", "ωB97M-V": 9.54, "PBE0-D3(BJ)": 9.65, "r²SCAN-D4": 9.62, "B2GP-PLYP-D3(BJ)": 9.58, "CCSD(T)": 9.48}, {"member": "e⁻ + Bi(SiH3) → Bi⁺ + SiH3 + 2 e⁻ (X = SiH3, silyl)", "note": "One determinant may give only part of the spin–orbit lowering of the free Bi⁺, so thresholds that produce it may be too high.", "ωB97M-V": 9.29, "PBE0-D3(BJ)": 9.4, "r²SCAN-D4": 9.42, "B2GP-PLYP-D3(BJ)": 9.24, "CCSD(T)": 9.15}, {"member": "e⁻ + BiF → Bi⁺ + F + 2 e⁻ (X = F)", "note": "One determinant may give only part of the spin–orbit lowering of the free Bi⁺, so thresholds that produce it may be too high.", "ωB97M-V": 11.18, "PBE0-D3(BJ)": 11.22, "r²SCAN-D4": 11.46, "B2GP-PLYP-D3(BJ)": 11.15, "CCSD(T)": 11.16}, {"member": "e⁻ + BiCl → Bi⁺ + Cl + 2 e⁻ (X = Cl)", "note": "One determinant may give only part of the spin–orbit lowering of the free Bi⁺, so thresholds that produce it may be too high.", "ωB97M-V": 10.34, "PBE0-D3(BJ)": 10.5, "r²SCAN-D4": 10.64, "B2GP-PLYP-D3(BJ)": 10.29, "CCSD(T)": 10.24}, {"member": "e⁻ + BiBr → Bi⁺ + Br + 2 e⁻ (X = Br)", "note": "One determinant may give only part of the spin–orbit lowering of the free Bi⁺, so thresholds that produce it may be too high.", "ωB97M-V": 9.82, "PBE0-D3(BJ)": 10.08, "r²SCAN-D4": 10.23, "B2GP-PLYP-D3(BJ)": 9.88, "CCSD(T)": 9.78}, {"member": "e⁻ + BiI → Bi⁺ + I + 2 e⁻ (X = I)", "note": "One determinant may give only part of the spin–orbit lowering of the free Bi⁺, so thresholds that produce it may be too high.", "ωB97M-V": 9.28, "PBE0-D3(BJ)": 9.59, "r²SCAN-D4": 9.68, "B2GP-PLYP-D3(BJ)": 9.4, "CCSD(T)": 9.23}, {"member": "e⁻ + Bi(NH2) → Bi⁺ + NH2 + 2 e⁻ (X = NH2, amido)", "note": "One determinant may give only part of the spin–orbit lowering of the free Bi⁺, so thresholds that produce it may be too high.", "ωB97M-V": 9.29, "PBE0-D3(BJ)": 9.39, "r²SCAN-D4": 9.44, "B2GP-PLYP-D3(BJ)": 9.25, "CCSD(T)": 9.23}, {"member": "e⁻ + Bi(NMe2) → Bi⁺ + NMe2 + 2 e⁻ (X = NMe2, dimethylamido)", "note": "The singlet of Bi(NMe2) lies too close to its triplet to be sure of its spin. One determinant may give only part of the spin–orbit lowering of the free Bi⁺, so thresholds that produce it may be too high.", "ωB97M-V": 8.78, "PBE0-D3(BJ)": 8.9, "r²SCAN-D4": 8.92, "B2GP-PLYP-D3(BJ)": 8.84, "CCSD(T)": 8.77}, {"member": "e⁻ + Bi(OH) → Bi⁺ + OH + 2 e⁻ (X = OH, hydroxo)", "note": "One determinant may give only part of the spin–orbit lowering of the free Bi⁺, so thresholds that produce it may be too high.", "ωB97M-V": 9.98, "PBE0-D3(BJ)": 10.06, "r²SCAN-D4": 10.21, "B2GP-PLYP-D3(BJ)": 9.98, "CCSD(T)": 9.98}, {"member": "e⁻ + Bi(OMe) → Bi⁺ + OCH3 + 2 e⁻ (X = OMe, methoxo)", "note": "One determinant may give only part of the spin–orbit lowering of the free Bi⁺, so thresholds that produce it may be too high.", "ωB97M-V": 9.38, "PBE0-D3(BJ)": 9.45, "r²SCAN-D4": 9.57, "B2GP-PLYP-D3(BJ)": 9.47, "CCSD(T)": 9.45}, {"member": "e⁻ + Bi(OtBu) → Bi⁺ + OtBu + 2 e⁻ (X = OtBu, tert-butoxo)", "note": "One determinant may give only part of the spin–orbit lowering of the free Bi⁺, so thresholds that produce it may be too high.", "ωB97M-V": 9.53, "PBE0-D3(BJ)": 9.6, "r²SCAN-D4": 9.71, "B2GP-PLYP-D3(BJ)": 9.63, "CCSD(T)": 9.57}, {"member": "e⁻ + Bi(SH) → Bi⁺ + SH + 2 e⁻ (X = SH, sulfanyl)", "note": "One determinant may give only part of the spin–orbit lowering of the free Bi⁺, so thresholds that produce it may be too high.", "ωB97M-V": 9.52, "PBE0-D3(BJ)": 9.71, "r²SCAN-D4": 9.79, "B2GP-PLYP-D3(BJ)": 9.5, "CCSD(T)": 9.43}], "agreement": {"margin": 0.05, "all methods": {"on_each_member's_sign": {"agree": 15, "disagree": 0}, "on_each_pair's_order": {"agree": 84, "disagree": 8, "too_close_to_tell": 13}}, "PBE0-D3(BJ) against ωB97M-V": {"on_each_member's_sign": {"agree": 15, "disagree": 0}, "on_each_pair's_order": {"agree": 91, "disagree": 2, "too_close_to_tell": 12}, "mean_difference": 0.13, "mean_absolute_difference_as_percent_of_the_mean_size": 1.4, "mean_absolute_difference_in_changes_between_members_as_percent_of_their_mean_size": 13.2}, "r²SCAN-D4 against ωB97M-V": {"on_each_member's_sign": {"agree": 15, "disagree": 0}, "on_each_pair's_order": {"agree": 89, "disagree": 4, "too_close_to_tell": 12}, "mean_difference": 0.215, "mean_absolute_difference_as_percent_of_the_mean_size": 2.2, "mean_absolute_difference_in_changes_between_members_as_percent_of_their_mean_size": 19.8}, "B2GP-PLYP-D3(BJ) against ωB97M-V": {"on_each_member's_sign": {"agree": 15, "disagree": 0}, "on_each_pair's_order": {"agree": 93, "disagree": 1, "too_close_to_tell": 11}, "mean_difference": 0.006, "mean_absolute_difference_as_percent_of_the_mean_size": 0.6, "mean_absolute_difference_in_changes_between_members_as_percent_of_their_mean_size": 13.5}, "CCSD(T) against ωB97M-V": {"on_each_member's_sign": {"agree": 15, "disagree": 0}, "on_each_pair's_order": {"agree": 94, "disagree": 0, "too_close_to_tell": 11}, "mean_difference": -0.0433, "mean_absolute_difference_as_percent_of_the_mean_size": 0.6, "mean_absolute_difference_in_changes_between_members_as_percent_of_their_mean_size": 10.4}}}, {"quantity": "the threshold at 0 K of dissociative attachment, with the electron on what remains, in eV", "methods_and_checks": ["A threshold is the least energy that an electron has to bring for the parts at rest, with no barrier or resonance calculated, and a negative one means that the step gives out energy. Single points in PySCF, in a triple-zeta basis with diffuse functions (quadruple zeta for CCSD(T)), on ωB97X-D3(BJ) structures, with a shared spin–orbit shift and, unless the value is vertical, zero-point energy. A member may never have been made. Each ion has the lowest form that any start reached. Other isomers weren't searched for, and may lie lower. Thresholds of attachment aren't checked against measurements."], "members": [{"member": "e⁻ + BiH → Bi⁻ + H (X = H)", "ωB97M-V": 1.1, "PBE0-D3(BJ)": 1.06, "r²SCAN-D4": 1.11, "B2GP-PLYP-D3(BJ)": 1.08, "CCSD(T)": 1.08}, {"member": "e⁻ + BiMe → Bi⁻ + CH3 (X = Me)", "ωB97M-V": 0.68, "PBE0-D3(BJ)": 0.69, "r²SCAN-D4": 0.54, "B2GP-PLYP-D3(BJ)": 0.69, "CCSD(T)": 0.62}, {"member": "e⁻ + Bi(vinyl) → Bi⁻ + C2H3 (X = vinyl, vinyl)", "ωB97M-V": 1.04, "PBE0-D3(BJ)": 1.06, "r²SCAN-D4": 0.93, "B2GP-PLYP-D3(BJ)": 1.12, "CCSD(T)": 1.0}, {"member": "e⁻ + BiPh → Bi⁻ + Ph (X = Ph)", "ωB97M-V": 1.18, "PBE0-D3(BJ)": 1.18, "r²SCAN-D4": 1.02, "B2GP-PLYP-D3(BJ)": 1.3, "CCSD(T)": 1.14}, {"member": "e⁻ + Bi(SiH3) → Bi⁻ + SiH3 (X = SiH3, silyl)", "ωB97M-V": 0.93, "PBE0-D3(BJ)": 0.93, "r²SCAN-D4": 0.82, "B2GP-PLYP-D3(BJ)": 0.97, "CCSD(T)": 0.81}, {"member": "e⁻ + BiF → Bi⁻ + F (X = F)", "ωB97M-V": 2.82, "PBE0-D3(BJ)": 2.75, "r²SCAN-D4": 2.87, "B2GP-PLYP-D3(BJ)": 2.87, "CCSD(T)": 2.82}, {"member": "e⁻ + BiCl → Bi⁻ + Cl (X = Cl)", "ωB97M-V": 1.98, "PBE0-D3(BJ)": 2.03, "r²SCAN-D4": 2.04, "B2GP-PLYP-D3(BJ)": 2.01, "CCSD(T)": 1.9}, {"member": "e⁻ + BiBr → Bi⁻ + Br (X = Br)", "ωB97M-V": 1.46, "PBE0-D3(BJ)": 1.61, "r²SCAN-D4": 1.63, "B2GP-PLYP-D3(BJ)": 1.61, "CCSD(T)": 1.44}, {"member": "e⁻ + BiI → Bi⁻ + I (X = I)", "ωB97M-V": 0.92, "PBE0-D3(BJ)": 1.11, "r²SCAN-D4": 1.08, "B2GP-PLYP-D3(BJ)": 1.13, "CCSD(T)": 0.9}, {"member": "e⁻ + Bi(NH2) → Bi⁻ + NH2 (X = NH2, amido)", "ωB97M-V": 0.93, "PBE0-D3(BJ)": 0.92, "r²SCAN-D4": 0.84, "B2GP-PLYP-D3(BJ)": 0.98, "CCSD(T)": 0.89}, {"member": "e⁻ + Bi(NMe2) → Bi⁻ + NMe2 (X = NMe2, dimethylamido)", "note": "The singlet of Bi(NMe2) lies too close to its triplet to be sure of its spin.", "ωB97M-V": 0.42, "PBE0-D3(BJ)": 0.42, "r²SCAN-D4": 0.32, "B2GP-PLYP-D3(BJ)": 0.57, "CCSD(T)": 0.43}, {"member": "e⁻ + Bi(OH) → Bi⁻ + OH (X = OH, hydroxo)", "ωB97M-V": 1.62, "PBE0-D3(BJ)": 1.59, "r²SCAN-D4": 1.62, "B2GP-PLYP-D3(BJ)": 1.71, "CCSD(T)": 1.64}, {"member": "e⁻ + Bi(OMe) → Bi⁻ + OCH3 (X = OMe, methoxo)", "ωB97M-V": 1.02, "PBE0-D3(BJ)": 0.98, "r²SCAN-D4": 0.97, "B2GP-PLYP-D3(BJ)": 1.2, "CCSD(T)": 1.11}, {"member": "e⁻ + Bi(OtBu) → Bi⁻ + OtBu (X = OtBu, tert-butoxo)", "ωB97M-V": 1.17, "PBE0-D3(BJ)": 1.12, "r²SCAN-D4": 1.11, "B2GP-PLYP-D3(BJ)": 1.36, "CCSD(T)": 1.23}, {"member": "e⁻ + Bi(SH) → Bi⁻ + SH (X = SH, sulfanyl)", "ωB97M-V": 1.16, "PBE0-D3(BJ)": 1.24, "r²SCAN-D4": 1.19, "B2GP-PLYP-D3(BJ)": 1.22, "CCSD(T)": 1.09}], "agreement": {"margin": 0.05, "all methods": {"on_each_member's_sign": {"agree": 15, "disagree": 0}, "on_each_pair's_order": {"agree": 84, "disagree": 9, "too_close_to_tell": 12}}, "PBE0-D3(BJ) against ωB97M-V": {"on_each_member's_sign": {"agree": 15, "disagree": 0}, "on_each_pair's_order": {"agree": 91, "disagree": 1, "too_close_to_tell": 13}, "mean_difference": 0.0173, "mean_absolute_difference_as_percent_of_the_mean_size": 4.0, "mean_absolute_difference_in_changes_between_members_as_percent_of_their_mean_size": 13.3}, "r²SCAN-D4 against ωB97M-V": {"on_each_member's_sign": {"agree": 15, "disagree": 0}, "on_each_pair's_order": {"agree": 89, "disagree": 4, "too_close_to_tell": 12}, "mean_difference": -0.0227, "mean_absolute_difference_as_percent_of_the_mean_size": 7.1, "mean_absolute_difference_in_changes_between_members_as_percent_of_their_mean_size": 19.9}, "B2GP-PLYP-D3(BJ) against ωB97M-V": {"on_each_member's_sign": {"agree": 15, "disagree": 0}, "on_each_pair's_order": {"agree": 93, "disagree": 1, "too_close_to_tell": 11}, "mean_difference": 0.0927, "mean_absolute_difference_as_percent_of_the_mean_size": 7.8, "mean_absolute_difference_in_changes_between_members_as_percent_of_their_mean_size": 13.9}, "CCSD(T) against ωB97M-V": {"on_each_member's_sign": {"agree": 15, "disagree": 0}, "on_each_pair's_order": {"agree": 94, "disagree": 0, "too_close_to_tell": 11}, "mean_difference": -0.022, "mean_absolute_difference_as_percent_of_the_mean_size": 3.7, "mean_absolute_difference_in_changes_between_members_as_percent_of_their_mean_size": 10.3}}}]}